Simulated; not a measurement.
{"material": "amorphous SiO₂/largely crystalline HfO₂ with an oxide layer of 50% Ac and 50% Sn", "family": "dipole layers between amorphous silica and largely crystalline hafnia", "design": {"dopant": "Ac", "codopant": "Sn", "share": 50}, "added_cations_1e14_per_cm2": {"Ac": 3.63, "Sn": 3.63}, "method": "Learned potentials made this structure. NEP89 quenched the two films, and PET-MAD relaxed them, and then, with every mass set to 25 u, melted the middle of the stack at 5000 K, held it at 3200 K for 4.5 ps, cooled it to 1400 K in 9 ps and then to 100 K, and relaxed it. r²SCAN at 500 eV (PAW, Γ point, dipole correction) then relaxed it for up to 12 steps, towards 0.12 eV/Å. Atoms tagged 0 stayed where the potentials put them, and those tagged 2 moved as one body. The undoped stacks' and crystalline oxides' values were calculated beforehand in the DFT code, with the same PAW files. A threshold shift is the vacuum step of a blank, which is the same stack with a layer of HfO₂, less this stack's.", "check_against_measurements": "This method missed its check: for six elements, differences between mean shifts were 0.32 V off, where 0.25 was allowed and predicting no change gives 0.44. That supports a large change's direction, and not its size. The other quantities are unchecked. No measured shift was compared for Ac. No measured shift was compared for Sn.", "limits": "There is no silicon channel, gate metal or fixed charge, and the layer was put at the interface by hand. The potentials have no explicit long-range electrostatics. PET-MAD's energies favour large dipoles more than r²SCAN's do, so it probably exaggerates differences between layers. The slab's free faces can set its gap. The melt's height is fixed by an assumed volume for each oxide, which the added thickness mostly repeats.", "note": "This is one small glass. Its step scatters from glass to glass by 0.6 to 1.2 V, depending on the layer, so only the mean of many is a prediction. A state's shares are as the DFT code divides it among the atoms, and another division would give other shares.", "zero_of_the_shifts": "The blank only adds HfO₂ to HfO₂, which should shift nothing, yet its vacuum step lies 0.26 ± 0.05 V from that of the stack with no layer, for an unknown cause. So the zero of these shifts is unsure by about that much, and those from the blank were mostly more negative than the measured ones.", "threshold_shift_of_all_cells_V": {"mean": -0.503, "standard_error": 0.077, "cells": 111, "mean_from_the_stack_with_no_layer": -0.244}, "left_out_of_the_mean_because": "the gap was under 0.2 eV", "r2SCAN": {"vacuum_step_hafnia_less_silica_eV": -0.987, "slab_gap_eV": 0.019, "highest_filled_state_shares": {"O": 0.84, "Si": 0.01, "Hf": 0.02, "Ac": 0.01, "Sn": 0.12}, "lowest_empty_state_shares": {"O": 0.89, "Si": 0.01, "Hf": 0.02, "Ac": 0.01, "Sn": 0.07}, "threshold_shift_V": -0.019, "largest_force_left_eV_per_angstrom": 0.118, "dopants": {"Ac": {"effective_coordination_number": 6.56, "oxygen_bond_angstrom": 2.565, "share_of_its_oxygens_on_Si": 0.42, "share_of_its_oxygens_on_Hf": 0.54}, "Sn": {"effective_coordination_number": 4.1, "oxygen_bond_angstrom": 2.014, "share_of_its_oxygens_on_Si": 0.53, "share_of_its_oxygens_on_Hf": 0.41}}, "Si_O_Si_bridges": 42, "oxygens_on_one_Si": 12, "O_O_bonds": 0}, "structure_from_the_learned_potentials": {"cell_angstrom": [10.5, 10.5, 30.0], "elements": "O Si O Si O O O O O O Si O Si O O O O Si O Si O O O Si O O Si O O O O Si Si Si O O Si O Si O O O O O O O Si Si Si O Si O Si Si O Si O O O O Si O Si Si O O O O O O Si O O Hf O O Hf Hf Hf Hf O Hf O O Hf O Hf Hf Hf Hf O Hf O O O Hf O O Hf Hf O O O O O O O O O O O Hf Hf O O O O O Hf O Hf Hf O Hf Hf O O O Hf O O O O O O O Hf O O O O O O O O O O Ac O O O Sn Sn O Sn O O O Ac O Ac O O Sn Ac O", "tags": "0111001110100100101001000110011000001110001100011101000001111011111110112112122221121222211112211221122221221212112122212112111222211211111212111111111111111111111111", "positions_angstrom": [[3.092, 1.121, 7.802], [1.889, 6.581, 11.394], [5.299, 5.835, 10.057], [4.379, 10.292, 12.82], [2.183, 6.984, 6.011], [3.866, 6.94, 8.051], [2.102, 2.195, 9.77], [0.31, 6.485, 10.796], [4.854, 1.316, 13.267], [9.058, 6.115, 8.72], [1.893, 9.605, 11.17], [5.565, 9.463, 7.643], [1.804, 0.98, 8.767], [10.475, 4.269, 9.445], [3.583, 2.873, 5.988], [0.832, 9.074, 6.649], [6.634, 0.194, 15.011], [8.568, 6.41, 7.209], [1.843, 10.09, 9.637], [7.041, 9.083, 8.205], [3.903, 4.361, 8.285], [1.669, 6.183, 12.917], [1.005, 6.893, 8.322], [4.42, 4.039, 6.771], [9.868, 6.897, 6.32], [7.398, 5.967, 11.805], [6.96, 10.146, 11.118], [9.535, 0.22, 5.641], [8.294, 2.97, 8.27], [8.291, 9.934, 12.004], [2.978, 10.479, 12.028], [8.001, 0.454, 6.174], [0.483, 0.132, 6.376], [3.167, 1.306, 6.197], [6.786, 10.088, 5.436], [8.024, 4.979, 6.587], [5.678, 6.408, 14.15], [5.848, 3.749, 11.621], [5.435, 4.073, 15.818], [7.524, 7.674, 7.451], [7.779, 2.079, 5.995], [0.487, 0.898, 7.823], [7.067, 9.178, 9.811], [6.291, 5.057, 14.854], [7.997, 10.326, 7.703], [5.934, 3.531, 6.977], [3.774, 6.914, 6.407], [9.234, 3.113, 9.602], [9.688, 10.029, 12.877], [0.427, 9.702, 11.847], [7.532, 3.424, 6.919], [7.34, 2.173, 13.212], [3.947, 5.738, 9.158], [5.308, 9.598, 6.046], [4.627, 8.132, 5.695], [0.841, 7.464, 6.798], [4.285, 0.281, 5.629], [6.801, 1.263, 10.814], [5.587, 9.723, 11.877], [6.028, 2.604, 15.373], [6.137, 1.495, 14.212], [4.343, 5.45, 5.943], [0.043, 5.927, 9.291], [5.945, 5.417, 11.508], [10.015, 1.854, 10.186], [4.628, 7.014, 15.231], [9.984, 1.062, 13.362], [2.727, 5.698, 10.279], [8.255, 3.497, 10.872], [1.712, 0.873, 5.564], [7.05, 2.68, 11.573], [7.591, 3.249, 18.949], [3.686, 3.142, 22.558], [6.106, 8.181, 18.628], [1.418, 4.565, 16.84], [8.887, 8.388, 24.512], [2.73, 10.176, 17.13], [10.184, 3.137, 24.14], [2.272, 8.389, 23.039], [4.936, 3.137, 24.142], [6.407, 10.137, 22.75], [10.216, 1.363, 17.933], [2.378, 4.892, 20.896], [8.936, 6.636, 22.554], [8.476, 10.182, 20.323], [8.886, 1.39, 24.512], [10.184, 6.636, 24.14], [10.185, 10.136, 24.141], [7.521, 1.387, 23.036], [1.036, 5.029, 18.944], [2.305, 8.408, 20.983], [3.6, 3.091, 20.465], [4.892, 4.7, 20.392], [8.936, 10.136, 22.555], [3.638, 8.39, 24.515], [6.437, 4.968, 19.158], [4.955, 1.724, 19.936], [3.637, 4.894, 24.516], [2.271, 4.89, 23.04], [3.652, 6.596, 20.254], [9.521, 4.19, 13.85], [0.828, 4.887, 24.562], [3.637, 1.39, 24.515], [8.887, 4.889, 24.513], [1.159, 6.639, 22.751], [10.084, 8.732, 20.261], [8.937, 3.138, 22.554], [6.08, 8.386, 24.56], [5.762, 4.077, 17.383], [6.409, 3.137, 22.751], [10.176, 4.988, 20.545], [4.935, 10.136, 24.141], [1.235, 9.973, 20.196], [10.239, 0.957, 20.16], [6.08, 1.387, 24.563], [4.715, 9.27, 17.155], [1.158, 3.138, 22.753], [1.158, 10.139, 22.752], [7.522, 4.887, 23.037], [7.797, 1.478, 20.981], [2.271, 1.389, 23.04], [9.128, 6.791, 20.304], [8.948, 1.804, 16.286], [7.521, 8.388, 23.037], [4.451, 10.3, 20.538], [5.04, 6.494, 18.629], [6.336, 10.094, 19.483], [3.686, 10.138, 22.556], [4.935, 6.636, 24.14], [6.407, 6.637, 22.75], [3.687, 6.64, 22.556], [10.299, 3.161, 18.776], [8.623, 0.11, 18.295], [0.829, 8.388, 24.564], [4.851, 8.308, 20.372], [2.525, 1.222, 20.972], [8.984, 3.239, 20.398], [3.109, 10.075, 19.109], [2.383, 6.493, 18.788], [0.829, 1.387, 24.564], [1.358, 1.446, 16.633], [6.08, 4.886, 24.562], [7.71, 8.349, 20.93], [3.937, 1.421, 16.874], [2.595, 3.361, 18.798], [6.816, 7.574, 14.121], [1.852, 8.684, 16.178], [9.749, 8.354, 16.737], [3.831, 4.135, 15.575], [7.562, 6.69, 18.946], [7.16, 8.454, 16.853], [2.666, 2.988, 16.842], [1.042, 2.716, 11.355], [4.24, 9.424, 14.158], [5.744, 8.845, 15.431], [4.979, 5.988, 12.736], [7.695, 4.908, 20.886], [10.194, 6.565, 18.533], [6.393, 1.413, 17.786], [9.613, 8.944, 14.041], [2.166, 6.423, 15.383], [2.433, 8.088, 11.205], [10.269, 6.649, 15.358], [9.188, 2.453, 14.477], [9.264, 6.479, 13.224], [0.83, 10.082, 18.187]]}, "structure_after_r2SCAN": {"cell_angstrom": [10.5, 10.5, 30.0], "elements": "O Si O Si O O O O O O Si O Si O O O O Si O Si O O O Si O O Si O O O O Si Si Si O O Si O Si O O O O O O O Si Si Si O Si O Si Si O Si O O O O Si O Si Si O O O O O O Si O O Hf O O Hf Hf Hf Hf O Hf O O Hf O Hf Hf Hf Hf O Hf O O O Hf O O Hf Hf O O O O O O O O O O O Hf Hf O O O O O Hf O Hf Hf O Hf Hf O O O Hf O O O O O O O Hf O O O O O O O O O O Ac O O O Sn Sn O Sn O O O Ac O Ac O O Sn Ac O", "tags": "0111001110100100101001000110011000001110001100011101000001111011111110112112122221121222211112211221122221221212112122212112111222211211111212111111111111111111111111", "positions_angstrom": [[3.092, 1.121, 7.802], [1.917, 6.601, 11.346], [5.338, 5.872, 9.958], [4.354, 10.417, 12.687], [2.183, 6.984, 6.011], [3.866, 6.94, 8.051], [2.124, 2.186, 9.788], [0.332, 6.511, 10.755], [4.871, 1.449, 13.031], [9.058, 6.115, 8.72], [1.896, 9.592, 11.105], [5.565, 9.463, 7.643], [1.804, 0.98, 8.767], [10.509, 4.274, 9.416], [3.583, 2.873, 5.988], [0.832, 9.074, 6.649], [6.613, 0.336, 14.82], [8.568, 6.41, 7.209], [1.82, 10.07, 9.578], [7.041, 9.083, 8.205], [3.903, 4.361, 8.285], [1.704, 6.215, 12.859], [1.005, 6.893, 8.322], [4.42, 4.039, 6.771], [9.868, 6.897, 6.32], [7.411, 5.952, 11.698], [6.948, 10.192, 11.048], [9.535, 0.22, 5.641], [8.294, 2.97, 8.27], [8.293, 10.032, 11.924], [2.934, 10.55, 11.919], [8.001, 0.454, 6.174], [0.483, 0.132, 6.376], [3.167, 1.306, 6.197], [6.786, 10.088, 5.436], [8.024, 4.979, 6.587], [5.687, 6.562, 13.958], [5.82, 3.778, 11.484], [5.342, 4.217, 15.532], [7.524, 7.674, 7.451], [7.779, 2.079, 5.995], [0.487, 0.898, 7.823], [7.08, 9.156, 9.805], [6.295, 5.22, 14.687], [7.997, 10.326, 7.703], [5.934, 3.531, 6.977], [3.774, 6.914, 6.407], [9.256, 3.136, 9.562], [9.705, 10.106, 12.757], [0.419, 9.614, 11.771], [7.532, 3.424, 6.919], [7.383, 2.261, 13.04], [3.947, 5.738, 9.158], [5.308, 9.598, 6.046], [4.627, 8.132, 5.695], [0.841, 7.464, 6.798], [4.285, 0.281, 5.629], [6.79, 1.295, 10.676], [5.565, 9.782, 11.794], [5.963, 2.769, 15.102], [6.137, 1.623, 14.003], [4.343, 5.45, 5.943], [0.048, 5.934, 9.266], [5.949, 5.443, 11.405], [10.04, 1.883, 10.178], [4.643, 7.168, 15.042], [10.098, 1.15, 13.13], [2.74, 5.674, 10.27], [8.264, 3.531, 10.793], [1.712, 0.873, 5.564], [7.026, 2.718, 11.419], [7.537, 3.432, 18.539], [3.5, 3.296, 22.15], [6.126, 8.339, 18.447], [1.275, 4.648, 16.513], [8.701, 8.543, 24.105], [2.697, 10.322, 16.79], [9.998, 3.292, 23.733], [2.086, 8.544, 22.632], [4.75, 3.292, 23.735], [6.221, 10.292, 22.343], [10.134, 1.552, 17.554], [2.207, 5.059, 20.453], [8.75, 6.791, 22.147], [8.36, 10.375, 19.943], [8.701, 1.545, 24.105], [9.998, 6.791, 23.733], [9.999, 10.291, 23.734], [7.335, 1.542, 22.629], [0.966, 5.081, 18.615], [2.129, 8.495, 20.556], [3.497, 3.247, 20.073], [4.746, 4.873, 20.044], [8.75, 10.291, 22.148], [3.452, 8.545, 24.108], [6.326, 5.091, 18.816], [4.85, 1.904, 19.582], [3.451, 5.049, 24.109], [2.085, 5.045, 22.633], [3.521, 6.791, 19.897], [9.842, 4.209, 13.402], [0.642, 5.042, 24.155], [3.451, 1.545, 24.108], [8.701, 5.044, 24.106], [0.973, 6.794, 22.344], [9.943, 8.88, 19.866], [8.752, 3.292, 22.147], [5.894, 8.541, 24.153], [5.533, 4.205, 17.119], [6.223, 3.292, 22.344], [10.042, 5.13, 20.18], [4.749, 10.291, 23.734], [1.133, 10.167, 19.835], [10.105, 1.126, 19.825], [5.894, 1.542, 24.156], [4.67, 9.453, 16.941], [0.972, 3.292, 22.346], [0.972, 10.294, 22.345], [7.336, 5.042, 22.63], [7.642, 1.653, 20.572], [2.085, 1.544, 22.633], [9.031, 6.927, 19.962], [8.859, 2.058, 15.973], [7.335, 8.543, 22.63], [4.371, 10.489, 20.194], [4.977, 6.697, 18.361], [6.248, 10.286, 19.192], [3.5, 10.293, 22.149], [4.749, 6.791, 23.733], [6.222, 6.792, 22.342], [3.501, 6.795, 22.149], [10.258, 3.303, 18.464], [8.547, 0.301, 17.93], [0.643, 8.542, 24.157], [4.719, 8.486, 20.086], [2.362, 1.405, 20.568], [8.862, 3.36, 20.024], [3.017, 10.222, 18.793], [2.32, 6.623, 18.313], [0.643, 1.542, 24.157], [1.22, 1.616, 16.205], [5.894, 5.041, 24.155], [7.524, 8.473, 20.431], [3.826, 1.567, 16.459], [2.541, 3.497, 18.376], [6.797, 7.746, 13.894], [1.756, 8.885, 15.872], [9.692, 8.584, 16.512], [3.755, 4.278, 15.193], [7.546, 6.745, 18.543], [7.107, 8.633, 16.664], [2.557, 3.113, 16.41], [1.028, 2.756, 11.33], [4.184, 9.63, 14.064], [5.717, 8.988, 15.241], [4.973, 6.073, 12.578], [7.557, 5.042, 20.518], [10.222, 6.733, 18.24], [6.294, 1.549, 17.434], [9.576, 9.102, 13.984], [2.2, 6.578, 15.265], [2.483, 8.097, 11.14], [10.178, 6.686, 15.218], [9.268, 2.59, 14.178], [9.255, 6.627, 13.033], [0.758, 10.314, 17.848]]}, "run_times": ["melt and quench of 2 cells with the learned potential PET-MAD, 64 runs (166 atoms): 2,729 to 7,114 s each on 4 vCPUs (AMD EPYC, Intel Xeon).", "r²SCAN relaxation, 127 runs (166 atoms): 375 to 3,554 s each on 16 vCPUs (AMD EPYC, Intel Xeon).", "HSE06 single point, 3 runs (166 atoms): 745 to 1,917 s each on 16 vCPUs (AMD EPYC, Intel Xeon)."]}